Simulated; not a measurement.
{"formula": "K4CdAs2", "space_group": "R-3m", "property": "electronic permittivity and Born charges", "method": {"name": "HSE06 perturbation theory, with the ions held, on the structure from r²SCAN+rVV10", "program": "dft", "known_error": "In our tests of HSE06 on 19 crystals without moments, the electronic permittivity was typically 2% from the measured one, and at worst 35% too low."}, "notes": ["The indices and the reflectance, at normal incidence, hold well below the gap and above the vibrations, and the polarisability is by Clausius and Mossotti's relation. A single permittivity is a mean over directions, and the single index and the reflectance follow from the mean electronic permittivity. The principal indices are listed lowest first, and the birefringence is their spread.", "Tensors have x along a and y in the plane of a and b, and a Born tensor is that of the atom at its site's listed position, with a row for each direction of the field. An element's sites are numbered in the structure's order.", "The structure's stability wasn't tested in HSE06."], "caution": "Some of these results are doubtful; see the notes after them.", "structure": {"cell": {"a": 5.74, "c": 27.667}, "sites": [["K", "6c", 0, 0, 0.208], ["K", "6c", 0, 0, 0.391], ["Cd", "3a", 0, 0, 0], ["As", "6c", 0, 0, 0.0895]], "relaxed_in": "r²SCAN+rVV10", "starting_structure": "a measured one from the Crystallography Open Database"}, "values": {"electronic_permittivity": 4.63, "refractive_index": 2.15, "principal_refractive_indices": [2.02, 2.02, 2.396], "birefringence": 0.376, "reflectance_below_the_gap": 0.134, "electronic_polarisability_Å3_per_formula_unit": 34.4, "electronic_permittivity_tensor": [[4.08, 0, 0], [0, 4.08, 0], [0, 0, 5.74]], "born_charges_e": [{"site": "K1", "mean": 1.03, "tensor": [[0.88, 0, 0], [0, 0.88, 0], [0, 0, 1.32]]}, {"site": "K2", "mean": 0.93, "tensor": [[1.05, 0, 0], [0, 1.05, 0], [0, 0, 0.69]]}, {"site": "Cd", "mean": 0.34, "tensor": [[-0.51, 0, 0], [0, -0.51, 0], [0, 0, 2.05]]}, {"site": "As", "mean": -2.13, "tensor": [[-1.68, 0, 0], [0, -1.68, 0], [0, 0, -3.03]]}]}, "ground_state": {"method": "r²SCAN+rVV10", "program": "dft", "energy_above_hull_meV_per_atom": 0, "magnetic_order": "none"}, "notes_on_the_results": {"notes": ["Where the gap without exact exchange is narrow or closed, as it is here, HSE06's electronic permittivity can be far off.", "The remaining notes are on the crystal's structure and ground state.", "At its size, the gap in r²SCAN+rVV10 is typically 20 to 40% too narrow, by our tests, and can be under half the real one."]}, "run_times": {"this_property": ["HSE06 single point (7 atoms, 32 k-points): 13 s on 16 vCPUs (AMD EPYC).", "HSE06 DFPT permittivity and Born charges with their ground state (7 atoms, 32 k-points, 32-point k-mesh for the field's response in a reduced basis, 864-point k-mesh for the sum of the electric susceptibility, 3×3×3 k-mesh for the exact exchange in that response): 20 min on 32 vCPUs (AMD EPYC).", "Together these used 11 vCPU-hours."]}}